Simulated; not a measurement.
{"formula": "Ag2BeGeS4", "space_group": "I-4", "property": "surface energy and band edges", "of": {"face": "(1 0 1)", "terminations": ["half a plane of Ag, with S at 0.86 Å beneath it as cut", "half a plane of Ag, with S at 0.55 Å beneath it as cut"]}, "method": {"name": "r²SCAN on a slab", "program": "dft"}, "notes": ["The cut leaves half of one plane on each side, and a face that ends in a whole plane can have very different values.", "The cut breaks 9.3 Ag–S (2.55 to 2.56 Å) and 3.1 Be–S (2.12 Å) bonds per nm², for the two new faces together.", "The slab's two sides differ, so its energy and stress are their means, and any pair of numbers is in the order of the terminations.", "The slab is bare and stoichiometric. A learned potential (PET-OMat) chose its cut.", "The remaining notes are on the crystal's structure and ground state.", "r²SCAN puts Cu's and Ag's filled d levels too high, so such a compound's gap is typically 0.6 to 1.1 eV too narrow, and can close."], "caution": "Some of these results are doubtful; see the notes after them.", "structure": {"cell": {"a": 5.67, "c": 9.837}, "sites": [["Ag", "2a", 0, 0, 0], ["Ag", "2c", 0, 0.5, 0.25], ["Be", "2b", 0, 0, 0.5], ["Ge", "2d", 0, 0.5, 0.75], ["S", "8g", 0.194, 0.2426, 0.6193]], "relaxed_in": "r²SCAN", "starting_structure": "a calculated one, made by putting other elements into a structure from the Materials Project or the Crystallography Open Database and relaxing it with the learned potential PET-OMat", "slab": {"atoms": 80, "thickness_A": 24.6, "surface_cell": {"a": 6.35, "b": 10.23, "gamma": 97.2}}}, "values": {"mean_surface_energy_J_per_m2": null, "ionisation_energy_eV": null, "electron_affinity_eV": null}, "ground_state": {"method": "r²SCAN", "program": "dft", "energy_above_hull_meV_per_atom": 0, "magnetic_order": "none"}, "notes_on_the_results": {"notes": ["As cut, the slab has an electric field inside, from a polar cut or from charge that passes between its sides, and it wasn't relaxed. Another termination of this face needn't have one. Such a field tilts a slab's levels, and makes its energy depend on its thickness. So its figures are unreliable, and none is given as a value."], "on_the_method": {"known_error": "None applies, since it gives no value."}}, "run_times": {"this_property": ["The learned potential PET-OMat, first guess at the structure, which DFT may not use (8 atoms): 11 s on 4 vCPUs (Intel Xeon).", "The learned potential PET-OMat, screening and relaxations of candidate slabs, 4 runs (at most 128 atoms): from 72 s (1 face) to 6.8 min (14 faces) on 16 vCPUs (AMD EPYC), summing to 11 min.", "r²SCAN single point, 21 runs: from 15 s (48 atoms, 6 k-points, cell with vacuum) to 5.3 min (96 atoms, 30 k-points, cell with vacuum) on 16 vCPUs (AMD EPYC), summing to 27 min.", "r²SCAN single point, 8 runs: from 8 s (8 atoms, 72 k-points) to 50 s (48 atoms, 4 k-points, cell with vacuum) on 4 vCPUs (AMD EPYC), summing to 2.3 min.", "r²SCAN relaxation in a fixed cell, 4 runs (cell with vacuum): from 30 s (48 atoms, 4 k-points, 6 steps) to 75 s (80 atoms, 6 k-points, 7 steps) on 16 vCPUs (AMD EPYC), summing to 3.2 min.", "r²SCAN single point with band energies, 2 runs (80 atoms, cell with vacuum): 1.9 min (9 k-points, bands at 14 k-points) and 2.9 min (8 k-points, bands at 22 k-points) on 16 vCPUs (AMD EPYC).", "r²SCAN single point with band energies (8 atoms, 4×4×4 k-mesh, bands at 1 k-point): 5 s on 4 vCPUs (AMD EPYC).", "HSE06 single point with band energies (8 atoms, 4×4×4 k-mesh, bands at 2 k-points): 21 s on 16 vCPUs (AMD EPYC).", "HSE06 single point, 2 runs (48 atoms, cell with vacuum): 19 min (6 k-points) and 25 min (4 k-points) on 16 vCPUs (AMD EPYC).", "Together these used 24 vCPU-hours.", "These runs were for 7 cuts of its faces together."]}}